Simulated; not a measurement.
{"formula": "Rb2AgBr3", "space_group": "Pnma", "property": "phonon spectrum", "method": {"name": "harmonic phonons by finite displacements in r²SCAN+rVV10", "program": "The DFT code for the forces and phonopy 4.13 for the interpolation, with our own scripts for the force constants and sums", "known_error": "In our tests of r²SCAN on insulators without moments, the highest optical frequency at Γ, without any longitudinal shift, was typically 1.3% from the measured one (91 crystals) and the entropy at 298 K 1.2% (62), with nine in ten within about 6 and 4%, but one soft polar mode was 30% too low."}, "notes": ["The force constants are from frozen waves at 8 distinct wavevectors, on a superlattice that is at least 9 Å across.", "The LO–TO splitting is from Born charges and ε∞ found by perturbation theory with r²SCAN.", "The optical frequencies at Γ are without the shift of the longitudinal modes.", "On a superlattice under 10 Å across the displacements may be off by 5% or more, since it has few of the long waves on which they rest.", "The sums over the modes are given whether or not the crystal survives to each temperature, and leave out anharmonicity and thermal expansion.", "An instability between the calculated wavevectors could be missed, as could a weak one to a uniform strain.", "The Debye temperature is that of a Debye spectrum with the same mean frequency, and can lie far from the usual one, which rests on the sound waves.", "The dispersion's lines are in the reciprocal axes of the conventional cell, and run from Γ up to the wave that doubles the primitive cell. A point with * is interpolated, which is least sure for the lowest branches, and can make a real mode imaginary. At ζ = 0 the longitudinal modes have their shift for that direction. On a superlattice under 10 Å across, a low mode with * can be off by half or more, as one was in our test of HfVGe.", "Wavevectors q are in the reciprocal axes of the conventional cell.", "The remaining notes are on the crystal's structure and ground state.", "r²SCAN+rVV10 puts Cu's and Ag's filled d levels too high, so such a compound's gap is typically 1 to 2 eV too narrow, and can close."], "structure": {"cell": {"a": 9.474, "b": 4.627, "c": 18.512}, "sites": [["Rb", "4c", 0.073, 0.25, 0.2116], ["Rb", "4c", 0.248, 0.25, 0.9591], ["Ag", "4c", 0.1281, 0.25, 0.6348], ["Br", "4c", 0.0036, 0.25, 0.4009], ["Br", "4c", 0.1936, 0.25, 0.7767], ["Br", "4c", 0.3846, 0.25, 0.5722]], "relaxed_in": "r²SCAN+rVV10", "starting_structure": "a calculated one from the Materials Project"}, "values": {"has_imaginary_modes": false, "highest_frequency_cm-1": 150, "optical_frequencies_at_gamma_cm-1": [22, 23, 23, 26, 32, 32, 35, 36, 37, 37, 38, 40, 43, 45, 46, 47, 48, 49, 51, 53, 54, 56, 57, 62, 66, 69, 69, 70, 70, 73, 75, 75, 78, 81, 81, 83, 84, 85, 85, 86, 88, 90, 90, 93, 98, 98, 99, 99, 100, 102, 103, 105, 106, 107, 107, 108, 117, 127, 130, 130, 130, 131, 131, 132, 140, 141, 141, 144, 149], "highest_longitudinal_frequency_at_gamma_cm-1": 150, "frequencies_at_zone_boundary_cm-1": {"q = (0, 0, 1/2)": [12, 12, 12, 12, 23, 23, 31, 31, 31, 31, 34, 34, 37, 37, 41, 41, 45, 45, 48, 48, 50, 50, 53, 53, 59, 59, 64, 64, 69, 69, 73, 73, 74, 74, 75, 75, 81, 81, 83, 83, 86, 86, 86, 86, 90, 90, 97, 97, 99, 99, 100, 100, 104, 104, 106, 106, 107, 107, 117, 117, 128, 128, 130, 130, 131, 131, 137, 137, 143, 143, 149, 149], "q = (1/2, 0, 1/2)": [22, 22, 22, 22, 28, 28, 31, 31, 38, 38, 39, 39, 39, 39, 44, 44, 47, 47, 47, 47, 53, 53, 53, 53, 53, 53, 59, 59, 62, 62, 63, 63, 73, 73, 76, 76, 82, 82, 82, 82, 84, 84, 84, 84, 93, 93, 95, 95, 97, 97, 98, 98, 106, 106, 106, 106, 112, 112, 118, 118, 130, 130, 131, 131, 131, 131, 136, 136, 145, 145, 147, 147], "q = (1/2, 0, 0)": [22, 22, 23, 23, 30, 30, 31, 31, 34, 34, 39, 39, 39, 39, 44, 44, 46, 46, 48, 48, 52, 52, 53, 53, 53, 53, 59, 59, 62, 62, 67, 67, 72, 72, 75, 75, 79, 79, 84, 84, 84, 84, 85, 85, 93, 93, 95, 95, 97, 97, 100, 100, 105, 105, 107, 107, 111, 111, 118, 118, 130, 130, 131, 131, 132, 132, 135, 135, 145, 145, 147, 147], "q = (0, 1/2, 0)": [29, 29, 35, 35, 36, 36, 40, 40, 40, 40, 43, 43, 45, 45, 50, 50, 50, 50, 55, 55, 57, 57, 60, 60, 62, 62, 67, 67, 69, 69, 70, 70, 72, 72, 72, 72, 77, 77, 79, 79, 87, 87, 92, 92, 95, 95, 96, 96, 99, 99, 99, 99, 100, 100, 107, 107, 120, 120, 120, 120, 127, 127, 132, 132, 133, 133, 138, 138, 141, 141, 141, 141], "q = (0, 1/2, 1/2)": [30, 30, 34, 34, 38, 38, 39, 39, 41, 41, 41, 41, 45, 45, 50, 50, 51, 51, 54, 54, 58, 58, 59, 59, 63, 63, 67, 67, 69, 69, 70, 70, 72, 72, 74, 74, 76, 76, 79, 79, 87, 87, 92, 92, 95, 95, 98, 98, 98, 98, 99, 99, 100, 100, 107, 107, 119, 119, 120, 120, 127, 127, 132, 132, 133, 133, 138, 138, 141, 141, 141, 141], "q = (1/2, 1/2, 1/2)": [32, 32, 32, 32, 37, 37, 37, 37, 42, 42, 42, 42, 48, 48, 48, 48, 52, 52, 52, 52, 63, 63, 63, 63, 65, 65, 65, 65, 66, 66, 66, 66, 72, 72, 72, 72, 77, 77, 77, 77, 93, 93, 93, 93, 96, 96, 96, 96, 97, 97, 97, 97, 104, 104, 104, 104, 120, 120, 120, 120, 129, 129, 129, 129, 135, 135, 135, 135, 141, 141, 141, 141], "q = (1/2, 1/2, 0)": [33, 33, 33, 33, 36, 36, 36, 36, 41, 41, 41, 41, 48, 48, 48, 48, 53, 53, 53, 53, 61, 61, 61, 61, 64, 64, 64, 64, 68, 68, 68, 68, 72, 72, 72, 72, 77, 77, 77, 77, 93, 93, 93, 93, 96, 96, 96, 96, 97, 97, 97, 97, 104, 104, 104, 104, 120, 120, 120, 120, 129, 129, 129, 129, 135, 135, 135, 135, 141, 141, 141, 141]}, "dispersion_cm-1": {"(ζ, 0, 0)": {"ζ = 0": [0, 0, 0, 22, 23, 23, 26, 32, 32, 35, 36, 37, 37, 38, 40, 43, 45, 46, 47, 48, 49, 51, 53, 54, 56, 57, 62, 66, 69, 69, 70, 70, 73, 75, 75, 78, 81, 81, 84, 85, 85, 86, 87, 88, 90, 90, 93, 98, 99, 99, 99, 102, 103, 105, 106, 107, 107, 108, 111, 122, 130, 130, 130, 131, 131, 132, 133, 140, 141, 144, 147, 149], "ζ = 1/4*": [12, 14, 20, 23, 25, 27, 30, 32, 33, 34, 36, 37, 40, 40, 40, 43, 45, 46, 47, 49, 51, 51, 51, 54, 54, 59, 61, 62, 63, 67, 68, 69, 70, 73, 78, 79, 80, 81, 81, 82, 84, 85, 86, 87, 90, 92, 96, 97, 98, 98, 98, 101, 103, 106, 106, 107, 108, 112, 113, 121, 130, 130, 131, 131, 131, 132, 134, 137, 143, 145, 147, 148], "ζ = 1/2": [22, 22, 23, 23, 30, 30, 31, 31, 34, 34, 39, 39, 39, 39, 44, 44, 46, 46, 48, 48, 52, 52, 53, 53, 53, 53, 59, 59, 62, 62, 67, 67, 72, 72, 75, 75, 79, 79, 84, 84, 84, 84, 85, 85, 93, 93, 95, 95, 97, 97, 100, 100, 105, 105, 107, 107, 111, 111, 118, 118, 130, 130, 131, 131, 132, 132, 135, 135, 145, 145, 147, 147]}, "(0, ζ, 0)": {"ζ = 0": [0, 0, 0, 22, 23, 23, 26, 32, 32, 35, 36, 37, 37, 39, 40, 43, 45, 46, 47, 48, 49, 51, 53, 54, 56, 57, 62, 66, 69, 69, 70, 70, 73, 75, 75, 78, 81, 81, 83, 84, 85, 86, 86, 88, 90, 90, 93, 98, 99, 99, 100, 102, 103, 105, 106, 107, 107, 108, 113, 117, 127, 130, 130, 131, 131, 132, 140, 141, 141, 144, 149, 149], "ζ = 1/4*": [23, 26, 27, 28, 32, 35, 38, 38, 40, 41, 43, 43, 45, 45, 45, 50, 50, 51, 52, 53, 54, 54, 56, 58, 59, 60, 60, 61, 64, 65, 67, 67, 68, 72, 74, 74, 76, 78, 79, 84, 92, 93, 93, 93, 94, 94, 95, 95, 95, 96, 99, 100, 104, 105, 105, 106, 111, 111, 112, 115, 126, 129, 130, 134, 134, 137, 138, 139, 139, 141, 145, 146], "ζ = 1/2": [29, 29, 35, 35, 36, 36, 40, 40, 40, 40, 43, 43, 45, 45, 50, 50, 50, 50, 55, 55, 57, 57, 60, 60, 62, 62, 67, 67, 69, 69, 70, 70, 72, 72, 72, 72, 77, 77, 79, 79, 87, 87, 92, 92, 95, 95, 96, 96, 99, 99, 99, 99, 100, 100, 107, 107, 120, 120, 120, 120, 127, 127, 132, 132, 133, 133, 138, 138, 141, 141, 141, 141]}, "(0, 0, ζ)": {"ζ = 0": [0, 0, 0, 22, 23, 23, 26, 32, 32, 35, 36, 37, 37, 38, 40, 43, 45, 46, 47, 48, 49, 51, 53, 54, 56, 57, 62, 66, 69, 69, 70, 70, 75, 75, 76, 78, 81, 81, 83, 84, 85, 85, 86, 88, 90, 90, 95, 98, 99, 99, 99, 100, 102, 105, 106, 107, 107, 107, 117, 118, 127, 130, 130, 130, 131, 132, 134, 141, 141, 144, 149, 150], "ζ = 1/4*": [6, 6, 12, 18, 18, 27, 29, 32, 32, 33, 34, 36, 37, 37, 40, 42, 45, 46, 47, 49, 49, 51, 53, 53, 57, 59, 62, 66, 69, 70, 70, 72, 75, 75, 76, 77, 81, 81, 82, 84, 85, 85, 86, 87, 90, 90, 96, 98, 99, 99, 100, 100, 103, 105, 106, 106, 107, 108, 117, 117, 127, 129, 130, 130, 131, 132, 135, 139, 142, 144, 149, 150], "ζ = 1/2": [12, 12, 12, 12, 23, 23, 31, 31, 31, 31, 34, 34, 37, 37, 41, 41, 45, 45, 48, 48, 50, 50, 53, 53, 59, 59, 64, 64, 69, 69, 73, 73, 74, 74, 75, 75, 81, 81, 83, 83, 86, 86, 86, 86, 90, 90, 97, 97, 99, 99, 100, 100, 104, 104, 106, 106, 107, 107, 117, 117, 128, 128, 130, 130, 131, 131, 137, 137, 143, 143, 149, 149]}}, "density_of_states": {"bin_width_cm-1": 10, "percent_of_modes": [0, 1, 4, 10, 10, 10, 9, 9, 6, 12, 7, 5, 3, 8, 5]}, "mean_frequency_cm-1": 80, "mean_frequency_by_element_cm-1": {"Rb": 74, "Ag": 70, "Br": 88}, "debye_temperature_of_the_mean_frequency_K": 154, "widest_gap_cm-1": 0, "zero_point_energy_meV_per_atom": 14.9, "vibrational_free_energy_meV_per_atom": {"50 K": 13, "100 K": 2, "200 K": -33, "298 K": -81, "600 K": -273, "1000 K": -587}, "vibrational_entropy_J_per_K_mol_atoms": {"50 K": 12.2, "100 K": 25.7, "200 K": 41.9, "298 K": 51.6, "600 K": 68.9, "1000 K": 81.6}, "isochoric_heat_capacity_J_per_K_mol_atoms": {"50 K": 16.3, "100 K": 22.0, "200 K": 24.1, "298 K": 24.6, "600 K": 24.9, "1000 K": 24.9}, "isochoric_specific_heat_at_298_K_J_per_g_K": 0.284, "mean_on_site_force_constant_N_per_m": {"Rb": 30, "Ag": 42, "Br": 43}, "rms_displacement_along_one_axis_at_298_K_Å": {"Rb": 0.167, "Ag": 0.188, "Br": 0.167}, "rms_displacement_along_one_axis_at_0_K_Å": {"Rb": 0.056, "Ag": 0.056, "Br": 0.056}, "rms_displacement_by_axis_at_298_K_Å": {"Rb": {"a": 0.171, "b": 0.162, "c": 0.17}, "Ag": {"a": 0.187, "b": 0.186, "c": 0.192}, "Br": {"a": 0.168, "b": 0.165, "c": 0.168}}}, "ground_state": {"method": "r²SCAN+rVV10", "program": "dft", "energy_above_hull_meV_per_atom": 0, "magnetic_order": "none"}, "notes_on_the_results": {"notes": ["The zone's boundary is listed only where a wave doubles the cell. The softest mode there has 46% of its kinetic energy on Br, 33% on Rb and 22% on Ag, and moves the atoms mostly along a.", "The spectrum has no gap wider than 6 cm⁻¹."]}, "run_times": {"this_property": ["r²SCAN+rVV10 single point, 98 runs: from 11 s (24 atoms, 32 k-points) to 78 s (48 atoms, 16 k-points) on 16 vCPUs, summing to 65 min.", "r²SCAN DFPT permittivity and Born charges with their ground state (24 atoms, 12 k-points, further k-points of its own for the field's response): 34 s on 16 vCPUs (AMD EPYC).", "phonopy, phonon spectrum and thermal properties from given force constants (24 atoms): 4 s on 4 vCPUs (AMD EPYC).", "phonopy, phonon density of states from given force constants (24 atoms): 2 s on 4 vCPUs (AMD EPYC).", "phonopy, phonon dispersion from given force constants (24 atoms): 2 s on 4 vCPUs (AMD EPYC).", "Together these used 17 vCPU-hours."]}}